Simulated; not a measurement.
{"formula": "RbAtBr2", "space_group": "R-3m", "property": "refractive index and optical absorption", "method": {"name": "r²SCAN+rVV10 by independent particles, moved to HSE06's gap, without excitons, local fields, phonons or spin–orbit coupling", "program": "dft", "known_error": "In our tests on 54 crystals with direct gaps over 1.2 eV, it missed the refractive index measured below the gap by 3% on average, while Abbe numbers were about a quarter too high, and absorption near the edge was often only half the measured."}, "notes": ["If p, d or f levels of At form a band edge, spin–orbit coupling mixes them, which can brighten a weak or forbidden transition, though not one that parity forbids, and can shrink the spread between polarisations.", "The onsets share the error of HSE06's gap. We have no test against measurement on compounds of Po or At, and in our tests on 56 of Tl, Pb or Bi, HSE06 without spin–orbit coupling missed the measured gap by 0.5 eV on average, and was usually too wide.", "Coordinates of k are in the reciprocal axes of the conventional cell.", "The remaining notes are on the crystal's structure and ground state.", "Nearly all the compounds of At from which the hull is built are copies of like elements' compounds, so a missing competing phase is likelier than usual.", "Spin–orbit coupling, left out unless a result names it, is strong in At. In our r²SCAN tests it raised four astatides' formation energies by 0.2 eV per At atom, lowered KAtF₄'s by as much, and narrowed the astatides' gaps by up to 0.9 eV.", "The gap of a halide in r²SCAN+rVV10 is typically 25 to 35% too narrow, by our tests.", "With spin–orbit coupling a gap in r²SCAN+rVV10 is usually too narrow, so it needn't be nearer the real one than the gap without."], "caution": "Some of these results are doubtful; see the notes after them.", "values": {"refractive_index_at_long_wavelengths": 1.74, "electronic_permittivity": 3.09, "refractive_index_at_589_nm": 1.8, "refractive_index_at_589_nm_by_polarisation": {"across c": 1.56, "along c": 2.28}, "birefringence_at_long_wavelengths": 0.585, "birefringence_at_589_nm": 0.716, "abbe_number": 14, "onset_of_direct_absorption_at_1_per_μm_eV": 3.24, "onset_above_band_gap_eV": 0.51, "onset_of_direct_absorption_at_10_per_μm_eV": 4.39, "direct_absorption_at_589_nm_per_μm": 0, "efficiency_of_an_ideal_solar_cell_0.5_μm_thick_by_direct_absorption_percent": 2.5}, "structure": {"cell": {"a": 5.377, "c": 25.15}, "sites": [["Rb", "3a", 0, 0, 0], ["At", "3b", 0, 0, 0.5], ["Br", "6c", 0, 0, 0.3891]], "relaxed_in": "r²SCAN+rVV10", "starting_structure": "a guess, made by putting other elements into another crystal's structure, with its cell estimated from like compounds, by learned potentials and a fit to DFT's volumes"}, "ground_state": {"method": "r²SCAN+rVV10", "program": "dft", "energy_above_hull_meV_per_atom": 63, "magnetic_order": "none"}, "notes_on_the_results": {"notes": ["Every transition is moved up by 0.72 eV, which makes the least direct gap 2.91 eV, as in HSE06. The band gap in HSE06 is 2.73 eV, and without phonons nothing is absorbed between the two.", "The transition across r²SCAN+rVV10's least direct gap, at the zone-boundary point k = (0, 0, 1.5), is forbidden or nearly so: its Kane energy 2|p|²/m is under 0.01 eV. The first transition at that point whose mean Kane energy is 1 eV or more lies 1.40 eV higher.", "Direct absorption that is under 1 per μm, but can still matter in a thick piece, begins at the least direct gap of 2.91 eV.", "Some polarisation reaches 1 per μm at 3.17 eV, and at 3.31 eV all of them do, a spread of 0.14 eV. By axis, it is first reached at 3.31 eV across c and 3.17 eV along c.", "Up to 10 eV, the mean ε₂, smoothed by 0.1 eV, has peaks of 0.75 at 3.6 eV, 10 at 4.8 eV, 2.8 at 8.8 eV and 3.4 at 9.6 eV.", "The mean indices, the absorption, its onsets and the efficiency are from n and k averaged over the three principal polarisations, whose permittivities are the eigenvalues of the complex tensor. The electronic permittivity is the mean of those eigenvalues in the static limit, and so needn't be the mean index squared.", "Sunlight (AM1.5G) offers 3.7 mA/cm² above the band gap of 2.73 eV, of which a film 500 nm thick on a mirror, with no reflection at its front, absorbs 1.1 by direct transitions. With only the radiative loss of a perfect absorber with that gap, a film's efficiency would be 2.5%.", "At photon energies where a polarisation has a negative ε₁ and an ε₂ under 0.05, it reflects light and hardly absorbs it, so its k counts as zero in the absorption, the onsets and the efficiency.", "Spin–orbit coupling, which is left out, narrows the least direct gap by 0.45 eV, and may move the onsets by as much. The Abbe number would be lower, with the edge so near to blue light. A solar cell's efficiency could be far from this one."]}, "run_times": {"this_property": ["HSE06 single point with band energies (4 atoms, 49 k-points, bands at 3 k-points): 15 s on 16 vCPUs (Intel Xeon).", "r²SCAN+rVV10 single point with independent-particle optics, 2 runs (4 atoms, 108 k-points): 10 s (1 k-point for the optics, 11 empty bands) and 71 s (35 empty bands, k·p interpolation between the k-points) on 4 vCPUs (AMD EPYC).", "Together these used 9.4 vCPU-minutes."]}}